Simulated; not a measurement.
{"formula": "EuAmZrTiO6", "space_group": "F-43m", "property": "plasma frequency and Fermi velocity", "method": {"name": "r²SCAN+U (U = 1.4 eV on Ti)", "program": "The DFT code and BoltzTraP2 26.3.1", "known_error": "In our tests on 28 metals, its plasma frequencies missed the measured ones by 13% in the median and were mostly too high, most of all in the magnets Fe and FeSn, at 1.7 and 2.6 times the measured."}, "notes": ["BoltzTraP2 interpolated the bands from 364 irreducible k-points. The sums over the Fermi surface are at 300 K, without spin–orbit coupling. The plasma frequency is Drude's, unscreened. All electrons are taken to have one mean free path λ, which isn't calculated. Correlations that make electrons heavier are left out.", "In reality an actinide's 5f bands are much changed by spin–orbit coupling and by correlation, which are left out, so these figures are only a rough guide wherever those bands reach the Fermi level.", "These figures depend on the U, and this method can leave a real Mott insulator metallic.", "These are the figures of the magnetic order that is given, and can change much with that order.", "The remaining notes are on the crystal's structure and ground state.", "Nearly all the compounds of Am from which the hull is built are copies of like elements' compounds, so a missing competing phase is likelier than usual.", "r²SCAN can make the volume of a compound of divalent Eu 5% too small.", "A partly filled 5f shell has several states in r²SCAN, and a calculation can end in one that is up to 0.1 eV per atom above the lowest, with another gap and another ranking of the magnetic orders. In our tests against measurement, r²SCAN bound trivalent americium too weakly, by about 0.8 eV for each Am atom, and tetravalent by 0.4. So it can make americium divalent where it really isn't.", "The ground state's moments on americium are the spins alone, without the orbital moments that spin–orbit coupling brings. In trivalent americium, the usual kind, the orbital moment cancels the spin, so americium may really have no moment.", "r²SCAN+U can choose the wrong magnetic order, or give one to a crystal that really has none."], "caution": "Some of these results are doubtful; see the notes after them.", "structure": {"cell": {"a": 8.047}, "sites": [["Eu", "4a", 0, 0, 0], ["Am", "4b", 0.5, 0.5, 0.5], ["Zr", "4c", 0.25, 0.25, 0.25], ["Ti", "4d", 0.75, 0.75, 0.75], ["O", "24g", 0.507, 0.25, 0.25]], "relaxed_in": "r²SCAN+U (U = 1.4 eV on Ti)", "starting_structure": "a guess, made by putting other elements into another crystal's structure, with its cell estimated from like compounds, by learned potentials and a fit to DFT's volumes"}, "values": {"plasma_frequency_eV": 0.52, "rms_fermi_velocity_1e5_m_per_s": 1.26, "resistivity_times_mean_free_path_1e-16_ohm_m2": 306, "spin_polarisation_of_current_percent": 100}, "ground_state": {"method": "r²SCAN+U", "program": "dft", "energy_above_hull_meV_per_atom": 62, "magnetic_order": "ferromagnetic"}, "notes_on_the_results": {"notes": ["The mean plasma frequency is 0.52 eV for the majority spin and 0.01 eV for the minority spin, which add in squares. In these sums the two spins have 0.08 and 0.00 states per eV and atom. With one relaxation time, the current's spin polarisation is 100%, in favour of the majority spin.", "r²SCAN+U puts europium's filled 4f states too high, so the real crystal may be a semiconductor, with no Fermi surface.", "In this method it has few carriers, whose number rests on a slight overlap of the bands, so these figures are only rough.", "The remaining notes are on the crystal's structure and ground state.", "r²SCAN puts europium's filled 4f states too high, which often closes a gap, and then makes its magnetic order unreliable. In that functional the crystal's electrons nearly fill whole bands, so the real one may well be a semiconductor. r²SCAN puts the filled 5f levels of americium too high and the empty ones too low, which can close a gap, and then makes its magnetic order unreliable.", "Spin–orbit coupling takes the ground state's density of states at the Fermi level from 0.12 to 0.19 per eV per atom."]}, "run_times": {"this_property": ["r²SCAN+U single point with band energies (10 atoms, 864 k-points, bands at 29 k-points, spin-polarised): 4.0 min on 4 vCPUs (Intel Xeon).", "r²SCAN+U single point with band energies, 6 runs (10 atoms, 864 k-points, spin-polarised): from 64 s (bands at 72 k-points) to 2.1 min (bands at 320 k-points) on 16 vCPUs (Intel Xeon), summing to 9.1 min.", "BoltzTraP2, band interpolation and Boltzmann transport, 4 runs (10 atoms, 20 bands): from 7 s (29 irreducible k-points) to 15 s (364 irreducible k-points) on 4 vCPUs (AMD EPYC), summing to 37 s.", "Together these used 2.7 vCPU-hours."]}}